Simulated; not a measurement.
{"formula": "Ca2FeGaO5", "space_group": "Pnma", "property": "surface energy and band edges", "of": {"face": "(1 0 0)", "termination": "2 O, with O at 0.68 Å beneath it as cut"}, "method": {"name": "r²SCAN+U (U = 2.5 eV on Fe) on a slab, with HSE06 for the band edges that are marked so", "program": "dft", "known_error": "Magnets with a gap are untested, and on ten faces of other crystals ionisation energies were on average 0.8 eV too low in r²SCAN and 0.4 eV off in HSE06, and up to 1.7 and 1.1 too low. No slab in those tests had a U."}, "notes": ["The slab was started in the crystal's magnetic order, and no other was tried at the face.", "The moments are sizes, for each element's outermost atoms, however deep those lie. Each is within a sphere whose radius is about 0.4 of its atom's shortest bond, so a change in that bond at the face changes the value by that alone.", "The cut parts a slightly buckled plane of atoms, and a face that ends in the whole plane can have very different values.", "The cut breaks 14.6 Ca–O (2.47 to 2.76 Å), 4.9 Fe–O (1.96 Å) and 2.4 Ga–O (1.90 Å) bonds per nm², besides 2.4 Ca–O (3.06 Å) contacts, for the two new faces together.", "With a U, the d or f electrons at a face may have several states, and no other was sought.", "The slab is bare and stoichiometric. A learned potential (PET-OMat) chose its cut and starting positions, from which r²SCAN+U relaxed it, with its middle held. A reconstruction may have been missed.", "The remaining notes are on the crystal's structure and ground state.", "In our tests on oxides, the gap in r²SCAN with a U missed measured ones by 0.5 eV on average, and was about as often too wide as too narrow.", "r²SCAN+U can choose the wrong magnetic order, or give one to a crystal that really has none."], "caution": "Some of these results are doubtful; see the notes after them.", "structure": {"cell": {"a": 5.41, "b": 14.592, "c": 5.62}, "sites": [["Ca", "8d", 0.0225, 0.1087, 0.4745], ["Fe", "4a", 0, 0, 0], ["Ga", "4c", 0.0472, 0.25, 0.932], ["O", "4c", 0.3923, 0.25, 0.8697], ["O", "8d", 0.0331, 0.6427, 0.9227], ["O", "8d", 0.2338, 0.5166, 0.2667]], "relaxed_in": "r²SCAN+U (U = 2.5 eV on Fe)", "starting_structure": "a calculated one from the Materials Project", "slab": {"atoms": 108, "thickness_A": 16.2, "surface_cell": {"a": 5.62, "b": 14.59, "gamma": 90.0}}}, "values": {"surface_energy_J_per_m2": 1.26, "ionisation_energy_eV": 5.58, "electron_affinity_eV": 3.3, "ionisation_energy_hse06_eV": 6.18, "electron_affinity_hse06_eV": 2.9, "gap_at_face_eV": 2.28, "tensile_surface_stress_averaged_over_directions_N_per_m": -1.8, "outer_atoms_move_out_from_slab_middle_A": {"O": -0.18}, "moment_within_spheres_of_topmost_atoms_μB": {"Fe": 3.66}, "their_moment_within_spheres_in_the_crystal_μB": {"Fe": 3.9}}, "ground_state": {"method": "r²SCAN+U", "program": "dft", "energy_above_hull_meV_per_atom": 0, "magnetic_order": "antiferromagnetic"}, "notes_on_the_results": {"notes": ["The surface stress isn't converged with thickness: a thinner slab gives -2.3 N/m."]}, "run_times": {"this_property": ["The learned potential PET-OMat, first guess at the structure, which DFT may not use (36 atoms): 9 s on 4 vCPUs (Intel Xeon).", "The learned potential PET-OMat, screening and relaxations of candidate slabs, 4 runs: from 2.8 min (at most 96 atoms, 1 face) to 12 min (at most 200 atoms, 10 faces) on 16 vCPUs (AMD EPYC), summing to 22 min.", "r²SCAN+U relaxation in a fixed cell, 6 runs (spin-polarised, cell with vacuum): from 1.7 min (72 atoms, 6 k-points, 7 steps) to 15 min (144 atoms, 10 k-points, 6 steps) on 16 vCPUs (AMD EPYC), summing to 29 min.", "r²SCAN+U single point, 18 runs (spin-polarised): from 20 s (36 atoms, 32 k-points) to 15 min (72 atoms, 100 k-points, cell with vacuum) on 16 vCPUs (AMD EPYC), summing to 61 min.", "r²SCAN+U single point with band energies, 4 runs (spin-polarised): from 15 s (36 atoms, 18 k-points, bands at 1 k-point) to 23 min (144 atoms, 18 k-points, bands at 22 k-points, cell with vacuum) on 16 vCPUs (AMD EPYC), summing to 40 min.", "HSE06 single point with band energies (36 atoms, 18 k-points, bands at 3 k-points, spin-polarised): 94 s on 16 vCPUs (AMD EPYC).", "HSE06 single point, 3 runs (72 atoms, spin-polarised, cell with vacuum): from 3.7 min (3 k-points) to 8.0 min (6 k-points) on 16 vCPUs (AMD EPYC), summing to 17 min.", "Together these used 45 vCPU-hours.", "These runs were for 4 cuts of its faces together."]}}